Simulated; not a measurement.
{"formula": "TiNb5Pt2", "space_group": "P-4m2", "property": "orbital make-up of the electronic states", "method": {"name": "r²SCAN, with Löwdin's projections of the states", "program": "our DFT code", "known_error": "In our tests on 61 crystals, our DFT code and VASP agreed within 0.05 eV on a centre and 1 point on a share nine times in ten, but another choice of orbitals often changes a share by 10 to 60% of itself, and typically moves a centre by 0.1 eV, or by 0.3 for an early metal's d and 0.7 for a metal's p."}, "notes": ["Our DFT code projects the states on free atoms' orbitals, made orthogonal by Löwdin's method, and our own script averages over energy, so counts and shares are approximate.", "A shell's centre is the mean energy of the middle 80% of its filled states, over all its element's atoms, and its marks are the means around their 10% and 90% points. Its count includes its share of the bonds, so a formally empty shell has one too.", "Energies are from the Fermi level, and states are counted down to −12 eV, or −17 for Ti 3d and Nb 4d. A shell may have gaps between its marks, so its centre is a mean and needn't be a level. Weight in a distant band can pull a mark far out, and the centre too.", "Densities of states are of both spins, and are converged to about 5%, except beside narrow peaks and in dips. Those at the Fermi level are averaged over about 0.1 eV, so beside a steep edge they take in its tail.", "The rest of the states lies in shells that aren't named, such as most elements' outer s, or in no orbital, as between the atoms. Most metals' empty p shells aren't projected on, so their neighbours' counts and shares take in part of that weight.", "These states are calculated without spin–orbit coupling, which would split Pt 5d."], "structure": {"cell": {"a": 5.152, "c": 5.137}, "sites": [["Ti", "1a", 0, 0, 0], ["Nb", "1d", 0, 0, 0.5], ["Nb", "4k", 0.2496, 0.5, 0.2516], ["Pt", "2g", 0, 0.5, 0.7593]], "relaxed_in": "r²SCAN", "starting_structure": "a calculated one from the Open Quantum Materials Database"}, "values": {"filled_shells": {"Ti 3d": {"electrons_per_atom": 2.8, "centre_eV": -1.76, "lower_mark_eV": -4.7, "upper_mark_eV": -0.5}, "Nb 4d": {"electrons_per_atom": 4.3, "centre_eV": -2.31, "lower_mark_eV": -5.1, "upper_mark_eV": -0.6}, "Pt 5d": {"electrons_per_atom": 8.7, "centre_eV": -4.42, "lower_mark_eV": -5.2, "upper_mark_eV": -2.4}}, "states_at_the_fermi_level_per_eV_per_atom": 0.81, "mean_states_per_eV_per_atom_in_ranges_from_the_fermi_level": {"−1.5 to 0 eV": 0.89, "−0.3 to 0 eV": 0.62, "0 to 0.3 eV": 1.09, "0 to 1.5 eV": 0.91}, "shares_at_the_fermi_level_percent": {"Nb 4d": 72, "Pt 5d": 13, "Ti 3d": 8, "the rest": 7}, "states_at_the_fermi_level_per_eV_per_atom_of_its_element": {"Ti 3d": 0.49, "Nb 4d": 0.93, "Pt 5d": 0.43}}, "ground_state": {"method": "r²SCAN", "program": "our DFT code", "energy_above_hull_meV_per_atom": 0, "magnetic_order": "none"}, "notes_on_the_results": {"notes": ["Within 1.5 eV of the Fermi level the density of states, per eV and atom and averaged over about 0.1 eV, is highest (1.32) at +0.30 eV. It stays above half of that from −0.13 to +1.18 eV. Within 1.5 eV of the Fermi level it is lowest (0.41) at +1.40 eV."]}, "run_times": {"this_property": ["Our DFT code, r²SCAN single point with density of states (8 atoms, 7×7×7 k-mesh, 13×13×13 k-mesh for the density of states): 23 s on 16 vCPUs (AMD EPYC)."]}}